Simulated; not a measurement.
{"formula": "La8GaSb5", "space_group": "I-4", "property": "plasma frequency and Fermi velocity", "method": {"name": "r²SCAN+rVV10", "program": "The DFT code and BoltzTraP2 26.3.1", "known_error": "In our tests on 28 metals, its plasma frequencies missed the measured ones by 13% in the median and were mostly too high, most of all in the magnets Fe and FeSn, at 1.7 and 2.6 times the measured."}, "notes": ["BoltzTraP2 interpolated the bands from 186 irreducible k-points. The sums over the Fermi surface are at 300 K, without spin–orbit coupling. The plasma frequency is Drude's, unscreened. All electrons are taken to have one mean free path λ, which isn't calculated. Correlations that make electrons heavier are left out."], "values": {"plasma_frequency_eV": 1.79, "rms_fermi_velocity_1e5_m_per_s": 1.96, "resistivity_times_mean_free_path_1e-16_ohm_m2": 32.3, "lowest_plasma_frequency_eV": 1.61, "highest_plasma_frequency_eV": 1.88, "resistivity_times_mean_free_path_along_best_axis_1e-16_ohm_m2": 30.0, "resistivity_times_mean_free_path_along_worst_axis_1e-16_ohm_m2": 38.3}, "structure": {"cell": {"a": 9.612, "c": 9.713}, "sites": [["La", "8g", 0.07, 0.3114, 0.9476], ["La", "8g", 0.0715, 0.1779, 0.3005], ["Ga", "2a", 0, 0, 0], ["Sb", "2c", 0, 0.5, 0.25], ["Sb", "8g", 0.1215, 0.2504, 0.6237]], "relaxed_in": "r²SCAN+rVV10", "starting_structure": "a calculated one from the Alexandria database"}, "ground_state": {"method": "r²SCAN+rVV10", "program": "dft", "energy_above_hull_meV_per_atom": 8, "magnetic_order": "none"}, "notes_on_the_results": {"notes": ["The plasma frequency is 1.88 eV in the ab plane and 1.61 along c, with a root mean square of 1.79. On their own k-mesh, these sums have 1.03 states per eV and atom at the Fermi level.", "The resistivity times λ is 30.0 × 10⁻¹⁶ Ω m² in the ab plane and 38.3 along c, with a harmonic mean of 32.3."]}, "run_times": {"this_property": ["r²SCAN+rVV10 single point with band energies, 5 runs (14 atoms, 96 k-points): from 23 s (bands at 32 k-points) to 77 s (bands at 320 k-points) on 16 vCPUs (AMD EPYC), summing to 4.1 min.", "BoltzTraP2, band interpolation and Boltzmann transport, 3 runs (14 atoms, 8 bands): from 3 s (32 irreducible k-points) to 3 s (186 irreducible k-points) on 4 vCPUs (AMD EPYC), summing to 9 s.", "Together these used 66 vCPU-minutes."]}}